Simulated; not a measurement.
{"formula": "Nb5Mn4Fe", "space_group": "P4/mmm", "property": "magnetic moments under pressure", "method": {"name": "r²SCAN, from cells of slightly less and more volume with the shape and atoms relaxed, at 0 K", "program": "dft", "known_error": "In our tests of r²SCAN on three strongly magnetic metals, the net moment's fall with pressure was within 12% of the measured one in two of them, but three times too small in YFe₂, and in 29 crystals whose d ln m/d ln V was 1 or more, another meta-GGA found no magnetic order in half, and typically differed by a factor of two in the rest."}, "notes": ["The remaining notes are on the crystal's structure and ground state.", "r²SCAN puts the magnetic metals Cr, Fe and Co too low in energy beside many of their compounds, so one that has been made can seem unstable, most of all where that element is among its competing phases.", "r²SCAN can give a metal moments that are too large, or that the real one lacks, and can choose the wrong order."], "caution": "The crystal's structure or ground state is in some doubt; see the notes after the results.", "structure": {"cell": {"a": 3.056, "c": 15.28}, "sites": [["Nb", "1a", 0, 0, 0], ["Nb", "2g", 0, 0, 0.1996], ["Nb", "2g", 0, 0, 0.3989], ["Mn", "2h", 0.5, 0.5, 0.0997], ["Mn", "2h", 0.5, 0.5, 0.2995], ["Fe", "1d", 0.5, 0.5, 0.5]], "relaxed_in": "r²SCAN", "starting_structure": "a calculated one from the Alexandria database"}, "values": {"log_moment_slope_with_log_volume": 2.53, "hydrostatic_bulk_modulus_GPa": 219}, "ground_state": {"method": "r²SCAN", "program": "dft", "energy_above_hull_meV_per_atom": 78, "magnetic_order": "ferromagnetic", "kind_of_order_is_decided_in_this_method": false}, "notes_on_the_results": {"notes": ["With 2% less and more volume (steps of 0.02 in ln V), and the shape and atoms relaxed, in the same magnetic order, the pressure changes by +4.58 and −4.19 GPa, which is a bulk modulus of 219 GPa. Each 1% of volume changes a by 0.32% and c by 0.36%.", "The integral of the spin density's size, which is 0.27 μB per atom, changes by −4.84% when squeezed and by +5.30% when stretched, so d ln m/d ln V is 2.53. The net moment changes by −0.041 and +0.052 μB per formula unit.", "The remaining notes are on the crystal's structure and ground state.", "The magnetic order is undecided, since the lowest states are too close to rank with confidence."]}, "run_times": {"this_property": ["r²SCAN relaxation in a fixed cell, 7 runs (10 atoms, 676 k-points, spin-polarised): from 21 s (2 steps) to 42 s (4 steps) on 16 vCPUs (AMD EPYC), summing to 3.4 min."]}}